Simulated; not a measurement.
{"formula": "CuAlO2", "space_group": "P6_3/mmc", "property": "band gap", "method": {"name": "HSE06, without phonons or spin–orbit coupling, but for the values that name the coupling", "program": "dft", "known_error": "In our tests on 80 compounds of Cu or Ag, HSE06 missed the measured gap by 0.35 eV on average, and was usually too narrow."}, "notes": ["HSE06's band edges were sought on its k-mesh, at points where the ground state's bands lie at or near their edges, and where its own levels pointed to a narrower gap. So a place that symmetry doesn't fix is usually taken from those bands, and is only rough.", "Coordinates of k are in the reciprocal axes of the conventional cell."], "structure": {"cell": {"a": 2.845, "c": 11.295}, "sites": [["Cu", "2c", "1/3", "2/3", 0.25], ["Al", "2a", 0, 0, 0], ["O", "4f", "1/3", "2/3", 0.0853]], "relaxed_in": "r²SCAN", "starting_structure": "a measured one from the Crystallography Open Database"}, "values": {"band_gap_eV": 3.5, "gap_type": "indirect", "valence_top_at": "H", "conduction_bottom_at": "Γ", "least_direct_gap_eV": 3.94, "least_direct_gap_at": "near k = (0.47, 0, 0)", "band_gap_with_spin_orbit_eV": 3.5}, "ground_state": {"method": "r²SCAN", "program": "dft", "energy_above_hull_meV_per_atom": 0, "band_gap_eV": 2.26, "magnetic_order": "none"}, "notes_on_the_results": {"notes": ["Spin–orbit coupling doesn't change the gap in r²SCAN on this structure, and so is taken not to change HSE06's."]}, "run_times": {"this_property": ["HSE06 single point with band energies (8 atoms, 128 k-points, bands at 4 k-points): 17 s on 16 vCPUs (AMD EPYC).", "r²SCAN+SOC single point with band energies (8 atoms, 128 k-points, with a search for the band edges): 37 s on 16 vCPUs (Intel Xeon).", "Together these used 14 vCPU-minutes.", "Of these, the runs added for a study of the band edges with spin–orbit coupling used 9.9 vCPU-minutes."]}}